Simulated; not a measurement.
{"molecule": "PtMe", "what": "How methylplatinum ionises, takes up an electron and breaks into ions, in the gas", "formula": "CH3Pt", "ligands": {"Me": "methyl"}, "about": "Each species is calculated as one molecule in vacuum, in its lowest form found. Molecules are chosen to fill series, and some have never been made.", "series": ["The ions of MMe, in the gas", "The ions of PtX, in the gas", "The ions of PtMeₙ, in the gas", "Ions by the loss of Me from MMe, in the gas", "Ions by the loss of X from PtX, in the gas", "Ions by the loss of Me from PtMeₙ, in the gas"], "method": {"program": "PySCF 2.15.1, with density fitting. Our own code converges most of its orbitals, by direct minimisation, moves the atoms, and does some of its sums in a faster order.", "structures": "Relaxed in ωB97X-D3(BJ) and def2-TZVP (def2-SVP on C and H past 12 atoms), with core potentials beyond Kr, and with diffuse s and p functions for an anion. Differences of its forces gave the harmonic vibrations. Hirshfeld's charges and spins rest on spherical, spin-restricted Hartree–Fock atoms in their ground configurations, with fractional fillings.", "search": "A neutral's shapes, conformers and spins were searched with the learned potential OrbMol-v2, and then with DFT. Each ion was relaxed in its likely spins, first in def2-SVP, from the neutral's structure, from forms that the potential proposed and, with up to 8 atoms, from stretched and bent ones. It's the lowest form that any start reached, even if its bonds changed. Other isomers weren't searched for, and may lie lower.", "energies": "Differences of single points on those structures, with all electrons and scalar relativity (X2C), in x2c-TZVPPall with diffuse s, p and d functions (on H, x2c-TZVPall with a diffuse s). Each electronic state is the lowest found in ωB97X-D3(BJ), and the other methods start from it. Open shells are unrestricted, and so is a singlet where that was found to lower it. The main method is ωB97M-V, whose VV10 term is added after convergence, and B2GP-PLYP is a double hybrid. Each species has the spin that is lowest in ωB97M-V, unless all three other functionals put another lower. PBE0, and r²SCAN more so, tend to spread a hole or an extra electron too widely, which makes such ions too stable. An anion counts only if it holds its electron, in ωB97M-V and at its own structure, since the energy of one that doesn't depends on the basis.", "CCSD(T)": "On BHandHLYP's determinant of the same state, in x2c-QZVPPall with diffuse s to f functions (on H, x2c-TZVPPall with diffuse s and p). The empty orbitals are cut to the natural ones with fillings over about 10⁻⁴, and MP2 adds the rest. The valence is correlated, with the outer core of groups 1 to 12 and the filled d shell of groups 13 and 14. It isn't extrapolated to a complete basis.", "shared_terms": "Every method's value includes the same spin–orbit shift, from two-component X2C with Boettger's screening, in a split-valence basis, with 30% exact and 70% non-collinear Slater exchange, whose spin part is scaled where a transition metal's spin would otherwise change. In tests that scaling itself lowered a state by up to 0.14 eV (2% of an ionisation energy), and which states had it isn't recorded. The shift can also miss much of a degenerate level's lowering, which matters most in small radicals of heavy metals. Adiabatic values and thresholds are for 0 K, with the same unscaled zero-point energies. Vertical ones have none. An affinity is positive where the anion lies below the neutral.", "neutrals_whose_search_was_refined_in_PBE0-D3(BJ)_in_dft": ["CH3"]}, "checks_against_measurements": ["On 24 measured vertical ionisation energies of transition metals' compounds (d⁰ and d¹⁰ halides and oxides, metallocenes and two carbonyls), ωB97M-V is off by a mean of 0.22 eV (2.3%), which passes the limit of 5% that was set beforehand, as do its trends. It had no case like this one, so this counts as unchecked.", "On 23 measured adiabatic ionisation energies of transition metals' compounds (small oxides, carbonyls, Cp compounds and three monofluorides), ωB97M-V is off by a mean of 0.22 eV (2.9%), which passes the limit of 5% that was set beforehand, as do its trends. It had no case like this one, so this counts as unchecked.", "On 36 measured adiabatic electron affinities of transition metals' compounds (mostly oxides and carbonyls, with only two halides), ωB97M-V is off by a mean of 0.20 eV (9.8%), which passes the limit of 12% that was set beforehand, as do its trends. It had no case like this one, so this counts as unchecked.", "On 14 measured vertical detachment energies (two thirds of them of metal halides' closed-shell anions), ωB97M-V is off by a mean of 0.13 eV (2.7%), but that is too few to judge. It gave no value for 1 more. Its mean signed error is -2.0%, and its largest is 0.22 eV. Its differences between related molecules are 17% off, and 5 of the 5 that are clearly not zero have the right sign. The other methods' mean errors are PBE0-D3(BJ) 11.1% on 14, r²SCAN-D4 15.0% on 14, B2GP-PLYP-D3(BJ) 5.4% on 14, CCSD(T) 1.2% on 14.", "On 16 measured thresholds of dissociative ionisation (of halomethanes, three hydrides and three carbonyls), ωB97M-V is off by a mean of 0.25 eV (2.1%), which passes the limit of 3% that was set beforehand, as do its trends. It had no case like this one, so this counts as unchecked.", "Vertical affinities and the other thresholds have no check of their own."], "check_of_the_search": "120 of these molecules, of up to 25 atoms, were drawn at random and calculated again from other starts, with twice the search. Of 63 main-group ones, 59 kept their ionisation energies and adiabatic affinity within 0.05 eV (about 0.5% of an ionisation energy), and in 1 a value changed by over 0.2 eV or only one search found the ion. Of 57 with a transition metal, 54 kept their ionisation energies and adiabatic affinity within 0.05 eV (about 0.5% of an ionisation energy), and in none a value changed by over 0.2 eV or only one search found the ion.", "check_in_a_second_code": "Psi4 1.11 repeated ωB97M-V's single points for 56 small molecules drawn at random, from its own first guess and with no search for the electronic state. Of 99 adiabatic ionisation energies and affinities, 88 agree within 0.02 eV (about 0.2% of an ionisation energy, or 1% of an affinity), and 9 differ by over 0.1 eV. In 8 of those Psi4's total energies are the higher, as they would be if it stopped in a higher state. The median difference is 0.3 meV. ", "doubts": ["Some of these results are doubtful; see the notes after them."], "ionisation": {"vertical_ionisation_energy": {"eV": {"ωB97M-V": 8.82, "PBE0-D3(BJ)": 8.92, "r²SCAN-D4": 8.93, "B2GP-PLYP-D3(BJ)": 8.97, "CCSD(T)": 8.92}, "agreement": "They agree on its sign, and span 0.15 eV (2% of ωB97M-V's).", "of_which_eV": {"spin–orbit": 0.07}}, "adiabatic_ionisation_energy": {"eV": {"ωB97M-V": 8.7, "PBE0-D3(BJ)": 8.8, "r²SCAN-D4": 8.8, "B2GP-PLYP-D3(BJ)": 8.84, "CCSD(T)": 8.79}, "agreement": "They agree on its sign, and span 0.14 eV (2% of ωB97M-V's).", "of_which_eV": {"zero-point": -0.02}}, "the_ion's_relaxation_from_the_neutral's_structure_in_ωB97M-V_eV": -0.03, "the_orbital_that_is_emptied_in_ωB97M-V": {"percent_on": {"Pt 6s": 45, "Pt 5d": 39, "C 2p": 14}, "rms_radius_Å": 1.5, "note": "One of the two states is a broken-symmetry singlet, which can make this orbital too local.", "without_that_electron_it_is_a": "singlet"}}, "attachment": {"vertical_electron_affinity": {"eV": {"ωB97M-V": 1.17, "PBE0-D3(BJ)": 1.35, "r²SCAN-D4": 1.58, "B2GP-PLYP-D3(BJ)": 1.54, "CCSD(T)": 1.62}, "agreement": "They agree on its sign, and span 0.45 eV (38% of ωB97M-V's).", "of_which_eV": {"spin–orbit": -0.36}}, "adiabatic_electron_affinity": {"eV": {"ωB97M-V": 1.21, "PBE0-D3(BJ)": 1.39, "r²SCAN-D4": 1.62, "B2GP-PLYP-D3(BJ)": 1.58, "CCSD(T)": 1.66}, "agreement": "They agree on its sign, and span 0.45 eV (37% of ωB97M-V's).", "of_which_eV": {"zero-point": 0.02, "spin–orbit": -0.36}}, "anion's_vertical_detachment_energy": {"eV": {"ωB97M-V": 1.2, "PBE0-D3(BJ)": 1.38, "r²SCAN-D4": 1.6, "B2GP-PLYP-D3(BJ)": 1.57, "CCSD(T)": 1.65}, "agreement": "They agree on its sign, and span 0.45 eV (37% of ωB97M-V's).", "of_which_eV": {"spin–orbit": -0.35}}, "the_ion's_relaxation_from_the_neutral's_structure_in_ωB97M-V_eV": -0.01, "the_extra_electron's_orbital_in_the_relaxed_anion_in_ωB97M-V": {"percent_on": {"Pt 6s": 61, "Pt 5d": 33, "C 2p": 5}, "rms_radius_Å": 1.8, "without_that_electron_it_is_a": "doublet"}}, "breaking": {"a_threshold_is": "The least energy that an electron has to bring, for two parts at rest in their lowest forms. An ion can appear later than that, since no barrier or rate of breaking is calculated, and attachment happens only at the molecule's resonances, which aren't calculated either. A negative threshold means that the step gives out energy. To break a bond into neutrals or an ion pair, an electron usually has to excite the molecule first, which can take several eV more than the energy given. Only the breaks that are listed were calculated, and another, such as one within a ligand or the loss of H2 or HX, may need less.", "breaks": [{"parts": [{"species": "Pt", "name": "platinum atom", "spins": {"Pt": "triplet", "Pt⁺": "doublet", "Pt⁻": "doublet"}, "in_ωB97M-V_eV": {"adiabatic ionisation energy": 8.66, "adiabatic electron affinity": 1.74}}, {"species": "CH3", "name": "methyl radical", "spins": {"CH3": "doublet", "CH3⁺": "singlet", "CH3⁻": "singlet"}, "in_ωB97M-V_eV": {"adiabatic ionisation energy": 9.74, "adiabatic electron affinity": 0.05}}], "thresholds": [{"bond dissociation energy at 0 K": "PtMe → Pt + CH3", "eV": {"ωB97M-V": 2.94, "PBE0-D3(BJ)": 2.97, "r²SCAN-D4": 2.97, "B2GP-PLYP-D3(BJ)": 2.98, "CCSD(T)": 2.97}, "agreement": "They agree on its sign, and span 0.04 eV (1% of ωB97M-V's).", "of_which_eV": {"zero-point": -0.15, "spin–orbit": 0.07}}, {"dissociative ionisation": "e⁻ + PtMe → Pt⁺ + CH3 + 2 e⁻", "eV": {"ωB97M-V": 11.61, "PBE0-D3(BJ)": 11.95, "r²SCAN-D4": 12.15, "B2GP-PLYP-D3(BJ)": 11.9, "CCSD(T)": 11.83}, "agreement": "They agree on its sign, and span 0.54 eV (5% of ωB97M-V's).", "of_which_eV": {"zero-point": -0.15, "spin–orbit": -0.04}, "dissociation_energy_of_PtMe⁺_into_these_in_ωB97M-V_eV": 2.94}, {"dissociative ionisation": "e⁻ + PtMe → Pt + CH3⁺ + 2 e⁻", "eV": {"ωB97M-V": 12.68, "PBE0-D3(BJ)": 12.96, "r²SCAN-D4": 13.12, "B2GP-PLYP-D3(BJ)": 12.76, "CCSD(T)": 12.78}, "agreement": "They agree on its sign, and span 0.44 eV (3% of ωB97M-V's).", "of_which_eV": {"zero-point": -0.11, "spin–orbit": 0.07}, "dissociation_energy_of_PtMe⁺_into_these_in_ωB97M-V_eV": 3.91}, {"dissociative attachment": "e⁻ + PtMe → Pt⁻ + CH3", "eV": {"ωB97M-V": 1.2, "PBE0-D3(BJ)": 1.07, "r²SCAN-D4": 0.89, "B2GP-PLYP-D3(BJ)": 1.01, "CCSD(T)": 0.85}, "agreement": "They agree on its sign, and span 0.35 eV (29% of ωB97M-V's).", "of_which_eV": {"zero-point": -0.15, "spin–orbit": 0.03}, "dissociation_energy_of_PtMe⁻_into_these_in_ωB97M-V_eV": 2.41}, {"dissociative attachment": "e⁻ + PtMe → Pt + CH3⁻", "eV": {"ωB97M-V": 2.89, "PBE0-D3(BJ)": 3.04, "r²SCAN-D4": 3.1, "B2GP-PLYP-D3(BJ)": 3.03, "CCSD(T)": 2.92}, "agreement": "They agree on its sign, and span 0.21 eV (7% of ωB97M-V's).", "of_which_eV": {"zero-point": -0.18, "spin–orbit": 0.07}, "dissociation_energy_of_PtMe⁻_into_these_in_ωB97M-V_eV": 4.1}, {"ion pair": "e⁻ + PtMe → Pt⁻ + CH3⁺ + e⁻", "eV": {"ωB97M-V": 10.94, "PBE0-D3(BJ)": 11.06, "r²SCAN-D4": 11.04, "B2GP-PLYP-D3(BJ)": 10.78, "CCSD(T)": 10.66}, "agreement": "They agree on its sign, and span 0.40 eV (4% of ωB97M-V's).", "of_which_eV": {"zero-point": -0.11, "spin–orbit": 0.03}}]}], "notes": ["In ωB97M-V the lowest dissociative ionisation here is e⁻ + PtMe → Pt⁺ + CH3 + 2 e⁻, at 11.61 eV. It's the lowest in the other methods too.", "In ωB97M-V the lowest dissociative attachment here is e⁻ + PtMe → Pt⁻ + CH3, at 1.20 eV. It's the lowest in the other methods too."]}, "structures": [{"species": "PtMe", "spin": "doublet", "⟨S²⟩_in_ωB97M-V": 0.75, "spins_relaxed": ["doublet", "quartet"], "starts_relaxed": {"by the learned potential": 22, "by DFT": 10}, "in_ωB97X-D3(BJ)": {"parts": [{"part": "Pt", "count": 1, "Hirshfeld_charge_e": 0.13, "Hirshfeld_spin": 0.94}, {"part": "Me", "count": 1, "distances_Å": {"Pt–C": 1.986}, "Hirshfeld_charge_e": -0.13, "Hirshfeld_spin": 0.06}], "zero_point_energy_eV": 0.964, "harmonic_wavenumbers_cm⁻¹": "605 746 747 1279 1455 1455 3031 3114 3114", "atoms_Å": "Pt 0.000 0.000 0.000; C 0.469 0.695 -1.800; H -0.392 1.219 -2.225; H 1.312 1.387 -1.718; H 0.746 -0.139 -2.454"}}, {"species": "PtMe⁺", "spin": "singlet", "⟨S²⟩_in_ωB97M-V": 0.34, "spins_relaxed": ["singlet", "triplet"], "electronic_energies_of_other_low_spins_over_this_one_eV": {"triplet": {"ωB97M-V": 0.27, "PBE0-D3(BJ)": 0.12, "r²SCAN-D4": 0.06, "B2GP-PLYP-D3(BJ)": 0.13}}, "starts_relaxed": {"by the learned potential": 24, "by DFT": 6}, "in_ωB97X-D3(BJ)": {"parts": [{"part": "Pt", "count": 1, "Hirshfeld_charge_e": 0.84, "Hirshfeld_spin": 0.0}, {"part": "Me", "count": 1, "distances_Å": {"Pt–C": 1.996}, "Hirshfeld_charge_e": 0.16, "Hirshfeld_spin": 0.0}], "zero_point_energy_eV": 0.94, "harmonic_wavenumbers_cm⁻¹": "527 554 586 1320 1416 1418 3042 3150 3158", "atoms_Å": "Pt 0.000 0.000 0.000; C -1.712 -0.325 -0.974; H -2.512 -0.015 -0.296; H -1.675 0.284 -1.880; H -1.743 -1.395 -1.192"}}, {"species": "PtMe⁻", "spin": "singlet", "spins_relaxed": ["singlet", "triplet"], "starts_relaxed": {"by the learned potential": 14, "by DFT": 4}, "in_ωB97X-D3(BJ)": {"parts": [{"part": "Pt", "count": 1, "Hirshfeld_charge_e": -0.63}, {"part": "Me", "count": 1, "distances_Å": {"Pt–C": 1.961}, "Hirshfeld_charge_e": -0.36}], "zero_point_energy_eV": 0.939, "harmonic_wavenumbers_cm⁻¹": "618 730 730 1212 1445 1445 2953 3011 3012", "atoms_Å": "Pt 0.000 0.000 0.000; C 0.803 1.465 -1.028; H 1.869 1.263 -1.222; H 0.725 2.415 -0.474; H 0.290 1.584 -1.996"}}], "notes_on_the_results": {"doubts": ["ωB97M-V is 0.45 eV from CCSD(T) for the anion's vertical detachment energy (and over 0.35 eV for the adiabatic electron affinity, the vertical electron affinity and 1 threshold), so the main value is unsure.", "The spin–orbit shift, which is only rough for a transition metal's ions, is 0.36 eV for the vertical electron affinity (and over 0.3 eV for the anion's vertical detachment energy and the adiabatic electron affinity).", "In ωB97M-V, PtMe⁺ is a mixture of spins (⟨S²⟩ is 0.34, against 0.00 for a pure singlet), and no energy is corrected for that.", "The run of PtMe⁺ with spin–orbit coupling didn't converge in its own spin, so its values lack that shift.", "The singlet of Pt lies too close to its triplet to be sure of its spin.", "In ωB97M-V, PtMe⁺ at the neutral's structure is a mixture of spins (⟨S²⟩ is 0.35, against 0.00 for a pure singlet), and no energy is corrected for that."]}, "run_times": ["search over shapes, conformers and spins, with the learned potential OrbMol-v2 (5 atoms): 14 s on 4 vCPUs (AMD EPYC).", "ωB97X-D3(BJ) relaxations of a neutral species, with its vibrations, and its single points in four functionals and with spin–orbit coupling, and its ions at that structure, its Hartree–Fock orbitals and its dipole in small fields, in PySCF, 3 runs (1 to 5 atoms): 35 to 426 s each on 4 vCPUs (AMD EPYC).", "CCSD(T) in a quadruple-zeta basis, in PySCF, 3 runs (5 atoms): 140 to 192 s each on 8 vCPUs (AMD EPYC).", "search over the ions' shapes, conformers and spins, with the learned potential OrbMol-v2, 2 runs (4 to 5 atoms): 12 to 24 s each on 4 vCPUs (AMD EPYC).", "ωB97X-D3(BJ) relaxations of a cation, with its vibrations, and its single points in four functionals and with spin–orbit coupling, in PySCF, 3 runs (1 to 5 atoms): 17 to 265 s each on 4 vCPUs (AMD EPYC).", "ωB97X-D3(BJ) relaxations of an anion, with its vibrations, and its single points in four functionals and with spin–orbit coupling, in PySCF, 3 runs (1 to 5 atoms): 29 to 155 s each on 4 vCPUs (AMD EPYC).", "CCSD(T) in a quadruple-zeta basis, in PySCF, 6 runs (1 to 4 atoms): 9 to 94 s each on 4 vCPUs (AMD EPYC).", "a repeat of two charges' ωB97M-V single points, for the orbital between them, in PySCF (5 atoms): 57 s on 4 vCPUs (AMD EPYC)."]}